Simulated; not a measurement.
{"formula": "Sc5Pt3", "space_group": "P6_3/mcm", "property": "relaxed structure and formation energy", "method": {"name": "r²SCAN", "program": "dft", "known_error": "On alloys and other crystals with few anions or none in our tests, it missed measured formation enthalpies by 0.05 eV per atom and volumes by 1.5% on average. Its competing phases and elements may have used any of our builds. Put on one zero, their energies agreed within 0.13 meV per atom in nine of ten, but about one magnetic run in fifty ended in another state."}, "notes": ["A learned potential took the relaxation's first steps, and DFT finished it. No distortion of lower symmetry was looked for, except any that an order of spins or orbitals brings, so the crystal may be unstable against one.", "The values with spin–orbit coupling rest on a further run, with no atom moved. All the others leave it out.", "The hull is built from a list of measured and predicted phases of these elements, in the same method. Most of those were relaxed by a learned potential and then loosely by DFT, which in a few left the potential's cell as it was.", "In our tests the cohesive energies of 22 transition metals missed by 0.4 eV per atom on average, and a compound carries its elements' errors in proportion.", "The states at the Fermi level are averaged over about 0.1 eV.", "A label such as Sc1 counts that element's sites, in the structure's order.", "The formation energy is relative to hcp Sc (ferromagnetic in r²SCAN, unlike the real metal; the moments lower that metal by about 40 meV per Sc atom) and fcc Pt.", "Our list of phases has no other structure of this formula, so none was compared."], "values": {"formation_energy_eV_per_atom": -1.086, "energy_above_hull_meV_per_atom": 29, "cohesive_energy_eV_per_atom": 5.73, "band_gap_eV": 0.0, "states_at_fermi_level_per_eV_per_atom": 0.91, "unenhanced_sommerfeld_coefficient_mJ_per_K2_per_mol_of_atoms": 2.15, "density_g_per_cm3": 8.67, "volume_Å3_per_atom": 19.4, "magnetic_order": "none", "formation_energy_with_spin_orbit_eV_per_atom": -1.081, "band_gap_with_spin_orbit_eV": 0.0, "states_at_fermi_level_with_spin_orbit_per_eV_per_atom": 0.9, "dimensions_of_bonding": 3, "is_polar": false, "nearest_neighbours_Å": {"Sc–Pt": 2.77, "Sc–Sc": 2.79}, "neighbours": {"Sc1": "8 Sc (2 at 2.79 and 6 at 3.40 Å) and 6 Pt at 2.83 Å", "Sc2": "5 Pt (2 at 2.77, 1 at 2.89 and 2 at 3.05 Å) and 10 Sc (2 at 3.37, 4 at 3.40 and 4 at 3.41 Å)", "Pt": "9 Sc at 2.77 to 3.05 Å and 2 Pt at 3.25 Å"}, "lowest_mixture_of_other_formulas": [{"formula": "Sc3Pt2", "space_group": "P-3m1", "share_of_atoms": 0.625, "formation_energy_eV_per_atom": -1.157, "structure_is_from": "OQMD"}, {"formula": "Sc2Pt", "space_group": "Pnma", "share_of_atoms": 0.375, "formation_energy_eV_per_atom": -1.047, "structure_is_from": "the Materials Project"}], "energy_above_that_mixture_meV_per_atom": 29}, "structure": {"cell": {"a": 8.009, "c": 5.588}, "sites": [["Sc", "4d", "1/3", "2/3", 0], ["Sc", "6g", 0.2431, 0, 0.25], ["Pt", "6g", 0.6034, 0, 0.25]], "relaxed_in": "r²SCAN", "before_relaxation": {"source": "a calculated one, made by putting other elements into a structure from the Materials Project or the Crystallography Open Database and relaxing it with the learned potential PET-OMat", "space_group": "P6_3/mcm", "cell": {"a": 8.093, "c": 5.595}, "sites": [["Sc", "4d", "1/3", "2/3", 0], ["Sc", "6g", 0.2526, 0, 0.25], ["Pt", "6g", 0.608, 0, 0.25]]}}, "notes_on_the_results": {"notes": ["The relaxed crystal is itself among the listed phases, one built by analogy with a form of Lu₅Pt₃.", "No lower state came from starting with parallel or opposed spins."]}, "run_times": {"relaxation_and_ground_state": ["The learned potential PET-MAD, first guess at the structure, which DFT may not use (16 atoms): 15 s on 4 vCPUs (AMD EPYC).", "r²SCAN single point, 15 runs (16 atoms): from 15 s (36 k-points, spin-polarised) to 6.5 min (175 k-points, spin-polarised, light settings) on 4 vCPUs, summing to 18 min.", "r²SCAN single point (16 atoms, 175 k-points, spin-polarised, light settings): 13 s on 16 vCPUs (Intel Xeon 6975P-C).", "r²SCAN relaxation (16 atoms, 175 k-points, 6 steps): 38 s on 4 vCPUs (Intel Xeon 6975P-C).", "r²SCAN single point with band energies (16 atoms, 175 k-points, bands at 78 k-points): 1.9 min on 4 vCPUs (AMD EPYC 7R43).", "r²SCAN single point with density of states (16 atoms, 96 k-points, 768-point k-mesh for the density of states): 22 s on 4 vCPUs (Intel Xeon 6975P-C).", "r²SCAN+SOC single point with density of states (16 atoms, 96 k-points, 768-point k-mesh for the density of states): 35 s on 16 vCPUs (AMD EPYC).", "Together these used 96 vCPU-minutes."]}}